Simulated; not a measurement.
{"material": "amorphous SiO₂/largely crystalline HfO₂ with an oxide layer of 50% Sc and 50% W", "family": "dipole layers between amorphous silica and largely crystalline hafnia", "design": {"dopant": "W", "codopant": "Sc", "share": 50}, "added_cations_1e14_per_cm2": {"Sc": 3.63, "W": 3.63}, "method": "Learned potentials made this structure. NEP89 quenched the two films, and PET-MAD relaxed them, and then, with every mass set to 25 u, melted the middle of the stack at 5000 K, held it at 3200 K for 4.5 ps, cooled it to 1400 K in 9 ps and then to 100 K, and relaxed it. r²SCAN at 500 eV (PAW, Γ point, dipole correction) then relaxed it for up to 12 steps, towards 0.12 eV/Å. Atoms tagged 0 stayed where the potentials put them, and those tagged 2 moved as one body. The undoped stacks' and crystalline oxides' values were calculated beforehand in the DFT code, with the same PAW files. A threshold shift is the vacuum step of a blank, which is the same stack with a layer of HfO₂, less this stack's.", "check_against_measurements": "This method missed its check: for six elements, differences between mean shifts were 0.32 V off, where 0.25 was allowed and predicting no change gives 0.44. That supports a large change's direction, and not its size. The other quantities are unchecked. Measured with Sc alone, in other stacks: −0.05 V for a whole film of its oxide, with fixed charge taken out (Adachi et al., ECS Transactions 11(4), 157, 2007). No measured shift was compared for W.", "limits": "There is no silicon channel, gate metal or fixed charge, and the layer was put at the interface by hand. The potentials have no explicit long-range electrostatics. PET-MAD's energies favour large dipoles more than r²SCAN's do, so it probably exaggerates differences between layers. The slab's free faces can set its gap. The melt's height is fixed by an assumed volume for each oxide, which the added thickness mostly repeats.", "note": "This is one small glass. Its step scatters from glass to glass by 0.6 to 1.2 V, depending on the layer, so only the mean of many is a prediction. A state's shares are as the DFT code divides it among the atoms, and another division would give other shares.", "zero_of_the_shifts": "The blank only adds HfO₂ to HfO₂, which should shift nothing, yet its vacuum step lies 0.26 ± 0.05 V from that of the stack with no layer, for an unknown cause. So the zero of these shifts is unsure by about that much, and those from the blank were mostly more negative than the measured ones. This layer's mean shift is negative from the blank and positive from the stack with no layer, so the calculation doesn't show which way it moves a threshold.", "threshold_shift_of_all_cells_V": {"mean": -0.121, "standard_error": 0.074, "cells": 128, "mean_from_the_stack_with_no_layer": 0.144}, "r2SCAN": {"vacuum_step_hafnia_less_silica_eV": -1.085, "slab_gap_eV": 3.269, "highest_filled_state_shares": {"O": 0.94, "Si": 0.05, "Hf": 0.0, "Sc": 0.0, "W": 0.0}, "lowest_empty_state_shares": {"O": 0.35, "Si": 0.01, "Hf": 0.01, "Sc": 0.17, "W": 0.46}, "threshold_shift_V": -0.474, "largest_force_left_eV_per_angstrom": 0.1, "dopants": {"Sc": {"effective_coordination_number": 4.79, "oxygen_bond_angstrom": 2.091, "share_of_its_oxygens_on_Si": 0.33, "share_of_its_oxygens_on_Hf": 0.22}, "W": {"effective_coordination_number": 4.48, "oxygen_bond_angstrom": 1.829, "share_of_its_oxygens_on_Si": 0.26, "share_of_its_oxygens_on_Hf": 0.16}}, "Si_O_Si_bridges": 42, "oxygens_on_one_Si": 11, "O_O_bonds": 0}, "structure_from_the_learned_potentials": {"cell_angstrom": [10.5, 10.5, 30.0], "elements": "O O Si O O O O Si Si O O Si O O O Si O O Si Si Si O O Si O O O Si O O Si Si O O O O O Si Si O O O Si Si O O Si O O Si O O O O O O O O O Si O Si Si O O O O Si Si O O Si O Hf O Hf O Hf Hf O O Hf Hf O O O O Hf O O O O O O O Hf O Hf O Hf O Hf O O Hf O O Hf O O O Hf O Hf O O O O O Hf O O O Hf O O O O Hf Hf O Hf Hf Hf O O O Hf O O O O O Hf Sc O W O Sc O O O Sc Sc O O O O O O O O O O W W O W O O", "tags": "01110100010100111001001000001100110001001010111011101010000110101111011111221112112122221122211211111212211122222222111112111212122112122221122211111111111111111111111111", "positions_angstrom": [[2.293, 9.936, 7.286], [7.818, 0.493, 10.002], [4.582, 7.102, 12.923], [3.82, 3.623, 10.926], [10.026, 10.475, 7.492], [7.595, 9.468, 12.332], [7.614, 9.796, 6.183], [3.198, 8.731, 6.692], [0.568, 2.601, 8.759], [5.254, 2.791, 15.423], [9.346, 1.275, 5.395], [4.009, 9.883, 11.542], [1.461, 1.271, 8.767], [9.196, 4.045, 5.526], [3.698, 3.005, 13.501], [6.754, 5.99, 9.803], [6.15, 7.401, 13.164], [6.15, 9.936, 8.338], [1.002, 10.329, 8.186], [7.641, 3.144, 12.852], [3.392, 6.002, 7.568], [3.493, 7.612, 7.845], [8.686, 7.176, 12.76], [0.441, 7.893, 5.892], [5.853, 1.203, 6.377], [0.282, 7.858, 7.533], [1.754, 5.787, 7.635], [6.083, 5.442, 6.834], [7.027, 7.362, 10.62], [5.103, 0.043, 10.532], [0.398, 6.431, 8.344], [9.341, 2.633, 6.315], [6.829, 4.604, 10.416], [6.017, 3.129, 12.564], [2.081, 8.043, 5.62], [0.166, 2.857, 7.217], [4.703, 9.292, 6.21], [2.892, 4.477, 9.901], [6.062, 10.117, 6.722], [10.09, 9.16, 5.31], [8.461, 9.414, 15.257], [6.029, 2.026, 8.837], [3.458, 6.605, 15.7], [9.2, 10.286, 6.086], [0.853, 9.314, 9.419], [1.52, 3.73, 9.437], [0.991, 9.601, 10.984], [9.614, 5.577, 7.748], [10.22, 0.127, 11.314], [4.546, 3.875, 12.36], [9.795, 2.303, 9.76], [6.267, 6.156, 8.277], [3.659, 7.302, 14.236], [4.55, 5.86, 6.367], [2.464, 10.246, 11.208], [10.116, 6.56, 5.38], [7.469, 5.895, 6.06], [5.995, 3.833, 6.838], [8.076, 2.392, 7.295], [6.265, 0.538, 9.505], [4.276, 0.237, 12.879], [9.087, 5.544, 6.171], [9.093, 1.193, 10.708], [3.85, 4.76, 8.538], [1.031, 8.138, 11.7], [2.402, 5.845, 10.706], [4.526, 5.494, 12.573], [0.998, 6.547, 11.273], [6.465, 2.39, 7.32], [8.384, 1.881, 12.041], [0.114, 6.511, 9.9], [7.349, 7.9, 12.185], [6.466, 7.131, 20.561], [1.463, 0.669, 20.539], [4.724, 0.566, 22.68], [8.216, 1.827, 24.259], [3.549, 0.768, 15.426], [1.278, 6.08, 20.55], [2.866, 3.408, 19.359], [6.462, 2.978, 24.688], [4.772, 5.678, 15.975], [10.247, 8.788, 19.245], [9.962, 4.413, 23.157], [8.556, 2.415, 19.663], [4.723, 5.815, 22.674], [9.969, 0.537, 24.633], [1.212, 0.571, 22.676], [4.718, 7.075, 24.256], [4.786, 4.274, 19.395], [6.901, 7.775, 16.997], [9.971, 8.228, 24.686], [8.219, 8.543, 22.873], [4.721, 8.542, 22.868], [2.955, 9.862, 21.123], [6.629, 4.602, 21.084], [4.717, 1.828, 24.259], [6.191, 1.621, 19.89], [4.754, 6.05, 20.451], [10.088, 1.024, 14.264], [6.676, 3.506, 19.358], [6.513, 9.907, 21.074], [1.213, 1.828, 24.258], [4.387, 9.768, 18.838], [1.213, 3.295, 22.866], [1.215, 7.078, 24.253], [8.145, 5.053, 19.016], [9.649, 8.187, 17.356], [9.981, 3.8, 19.005], [6.472, 0.537, 24.631], [4.716, 3.289, 22.864], [2.965, 5.786, 24.618], [9.969, 9.665, 23.16], [8.212, 5.821, 22.676], [2.964, 4.408, 23.154], [8.213, 3.294, 22.868], [1.207, 5.818, 22.673], [3.263, 1.75, 20.404], [6.745, 3.743, 17.327], [1.393, 9.871, 19.014], [0.668, 6.398, 16.861], [9.875, 7.324, 20.578], [2.966, 8.225, 24.684], [2.865, 4.712, 21.057], [4.721, 0.266, 20.464], [8.448, 9.766, 18.875], [6.466, 5.786, 24.632], [3.358, 2.981, 17.556], [6.466, 8.227, 24.69], [3.195, 8.222, 18.69], [6.472, 9.661, 23.162], [8.224, 0.57, 22.677], [8.03, 0.575, 20.435], [8.124, 6.174, 20.668], [6.464, 4.412, 23.158], [10.035, 4.702, 20.887], [9.964, 2.979, 24.686], [2.966, 0.536, 24.626], [8.218, 7.075, 24.26], [2.965, 2.977, 24.684], [1.141, 7.295, 18.716], [10.086, 4.88, 17.246], [1.218, 8.545, 22.862], [9.962, 5.787, 24.628], [2.969, 9.661, 23.159], [3.306, 3.612, 15.824], [9.989, 10.234, 20.89], [10.235, 2.504, 15.255], [7.942, 2.543, 14.364], [6.653, 5.67, 16.618], [2.253, 5.453, 15.808], [9.221, 2.274, 16.734], [10.372, 6.738, 15.017], [8.192, 0.238, 13.697], [7.031, 2.12, 16.165], [6.313, 0.612, 14.537], [7.954, 5.693, 15.047], [4.583, 6.855, 18.622], [7.045, 0.225, 17.043], [1.395, 4.817, 18.964], [8.346, 4.549, 12.684], [0.346, 5.755, 12.493], [2.98, 7.223, 20.546], [1.423, 2.574, 15.719], [4.155, 8.26, 11.813], [7.978, 9.174, 16.96], [4.656, 1.374, 14.292], [0.89, 2.35, 19.528], [9.343, 5.8, 13.827], [2.79, 7.695, 16.705], [10.16, 4.105, 14.415]]}, "structure_after_r2SCAN": {"cell_angstrom": [10.5, 10.5, 30.0], "elements": "O O Si O O O O Si Si O O Si O O O Si O O Si Si Si O O Si O O O Si O O Si Si O O O O O Si Si O O O Si Si O O Si O O Si O O O O O O O O O Si O Si Si O O O O Si Si O O Si O Hf O Hf O Hf Hf O O Hf Hf O O O O Hf O O O O O O O Hf O Hf O Hf O Hf O O Hf O O Hf O O O Hf O Hf O O O O O Hf O O O Hf O O O O Hf Hf O Hf Hf Hf O O O Hf O O O O O Hf Sc O W O Sc O O O Sc Sc O O O O O O O O O O W W O W O O", "tags": "01110100010100111001001000001100110001001010111011101010000110101111011111221112112122221122211211111212211122222222111112111212122112122221122211111111111111111111111111", "positions_angstrom": [[2.293, 9.936, 7.286], [7.861, 0.495, 9.965], [4.742, 7.139, 12.728], [3.865, 3.609, 10.929], [10.026, 10.475, 7.492], [7.786, 9.525, 12.298], [7.614, 9.796, 6.183], [3.198, 8.731, 6.692], [0.568, 2.601, 8.759], [5.516, 2.768, 15.408], [9.346, 1.275, 5.395], [4.074, 9.932, 11.54], [1.461, 1.271, 8.767], [9.196, 4.045, 5.526], [3.916, 3.031, 13.534], [6.942, 6.022, 9.744], [6.296, 7.446, 12.999], [6.15, 9.936, 8.338], [1.002, 10.329, 8.186], [7.771, 3.188, 12.823], [3.392, 6.002, 7.568], [3.493, 7.612, 7.845], [8.848, 7.244, 12.753], [0.441, 7.893, 5.892], [5.853, 1.203, 6.377], [0.282, 7.858, 7.533], [1.754, 5.787, 7.635], [6.083, 5.442, 6.834], [7.253, 7.403, 10.535], [5.163, 0.117, 10.553], [0.398, 6.431, 8.344], [9.341, 2.633, 6.315], [7.114, 4.63, 10.325], [6.167, 3.181, 12.473], [2.081, 8.043, 5.62], [0.166, 2.857, 7.217], [4.703, 9.292, 6.21], [2.92, 4.462, 9.909], [6.062, 10.117, 6.722], [10.09, 9.16, 5.31], [8.979, 9.604, 15.24], [6.029, 2.026, 8.837], [3.804, 6.755, 15.498], [9.2, 10.286, 6.086], [0.895, 9.312, 9.416], [1.542, 3.716, 9.444], [1.059, 9.613, 10.977], [9.614, 5.577, 7.748], [10.275, 0.137, 11.291], [4.673, 3.878, 12.324], [9.8, 2.312, 9.736], [6.267, 6.156, 8.277], [3.835, 7.42, 14.026], [4.55, 5.86, 6.367], [2.524, 10.272, 11.202], [10.116, 6.56, 5.38], [7.469, 5.895, 6.06], [5.995, 3.833, 6.838], [8.076, 2.392, 7.295], [6.303, 0.549, 9.497], [4.338, 0.24, 12.912], [9.087, 5.544, 6.171], [9.133, 1.186, 10.681], [3.85, 4.76, 8.538], [1.111, 8.147, 11.681], [2.456, 5.85, 10.681], [4.674, 5.517, 12.454], [1.062, 6.552, 11.265], [6.465, 2.39, 7.32], [8.479, 1.92, 11.997], [0.149, 6.518, 9.902], [7.544, 7.961, 12.105], [7.205, 7.324, 20.409], [2.252, 0.827, 20.474], [5.522, 0.841, 22.641], [9.014, 2.102, 24.22], [3.921, 0.63, 15.551], [2.034, 6.339, 20.511], [3.6, 3.618, 19.341], [7.26, 3.254, 24.649], [5.092, 5.785, 15.711], [10.982, 8.994, 19.133], [10.76, 4.688, 23.118], [9.322, 2.632, 19.709], [5.521, 6.09, 22.636], [10.766, 0.812, 24.594], [2.01, 0.846, 22.636], [5.516, 7.35, 24.217], [5.534, 4.397, 19.412], [7.457, 7.99, 16.997], [10.769, 8.503, 24.647], [9.017, 8.818, 22.834], [5.518, 8.817, 22.828], [3.752, 10.074, 21.095], [7.375, 4.828, 21.045], [5.514, 2.102, 24.22], [6.974, 1.761, 19.734], [5.52, 6.208, 20.386], [10.384, 1.203, 14.072], [7.444, 3.686, 19.326], [7.31, 10.122, 21.034], [2.011, 2.103, 24.219], [5.166, 9.807, 18.795], [2.01, 3.57, 22.827], [2.013, 7.353, 24.214], [8.909, 5.188, 19.027], [10.236, 8.331, 17.32], [10.75, 4.008, 19.086], [7.27, 0.812, 24.592], [5.513, 3.564, 22.825], [3.763, 6.061, 24.579], [10.766, 9.94, 23.12], [9.009, 6.096, 22.637], [3.762, 4.683, 23.115], [9.011, 3.569, 22.829], [2.005, 6.094, 22.634], [4.062, 1.877, 20.206], [7.21, 3.973, 17.31], [2.178, 10.014, 18.954], [1.06, 6.623, 16.752], [10.608, 7.554, 20.495], [3.764, 8.5, 24.645], [3.66, 4.966, 21.029], [5.509, 0.402, 20.368], [9.212, 10.078, 18.746], [7.264, 6.061, 24.593], [3.826, 3.369, 17.465], [7.264, 8.502, 24.65], [3.938, 8.317, 18.502], [7.269, 9.936, 23.123], [9.022, 0.845, 22.638], [8.821, 0.786, 20.392], [8.874, 6.385, 20.616], [7.262, 4.687, 23.12], [10.79, 4.96, 20.917], [10.761, 3.254, 24.647], [3.764, 0.811, 24.587], [9.015, 7.35, 24.221], [3.762, 3.252, 24.645], [1.837, 7.464, 18.607], [10.783, 4.995, 17.284], [2.016, 8.82, 22.823], [10.76, 6.062, 24.589], [3.767, 9.936, 23.12], [3.621, 3.8, 15.677], [10.767, 10.418, 20.819], [10.593, 2.578, 15.184], [8.084, 2.544, 14.308], [6.756, 5.949, 16.772], [2.579, 5.664, 15.668], [9.56, 2.286, 16.617], [10.601, 6.807, 14.973], [8.454, 0.315, 13.648], [7.34, 2.301, 16.176], [6.531, 0.526, 14.473], [8.134, 5.868, 15.104], [5.339, 6.847, 18.38], [7.478, 0.358, 17.021], [2.105, 5.008, 19.049], [8.46, 4.61, 12.746], [0.448, 5.748, 12.484], [3.79, 7.424, 20.367], [1.801, 2.668, 15.623], [4.276, 8.296, 11.644], [8.517, 9.393, 16.945], [4.901, 1.305, 14.342], [1.644, 2.532, 19.558], [9.46, 5.882, 13.866], [3.405, 7.896, 16.558], [10.311, 4.196, 14.474]]}, "run_times": ["melt and quench of 2 cells with the learned potential PET-MAD, 64 runs (170 atoms): 4,254 to 5,451 s each on 4 vCPUs (AMD EPYC).", "r²SCAN relaxation, 128 runs (170 atoms): 150 to 1,060 s each on 16 vCPUs (AMD EPYC, Intel Xeon).", "HSE06 single point, 4 runs (170 atoms): 448 to 1,343 s each on 16 vCPUs (AMD EPYC, Intel Xeon)."]}